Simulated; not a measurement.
{"formula": "Rb2LiPBr6", "space_group": "Fm-3m", "property": "refractive index and optical absorption", "method": {"name": "r²SCAN+rVV10 by independent particles, moved to HSE06's gap, without excitons, local fields, phonons or spin–orbit coupling", "program": "dft", "known_error": "In our tests on 54 crystals with direct gaps over 1.2 eV, it missed the refractive index measured below the gap by 3% on average, while Abbe numbers were about a quarter too high, and absorption near the edge was often only half the measured."}, "notes": ["The onsets share the error of HSE06's gap. In our tests on 150 semiconductors to which it gave 1 to 4 eV, HSE06 missed the measured gap by 0.3 eV on average, and was up to about 1 eV too narrow in ionic ones.", "The remaining notes are on the crystal's structure and ground state.", "The gap of a halide in r²SCAN+rVV10 is typically 25 to 35% too narrow, by our tests."], "structure": {"cell": {"a": 10.501}, "sites": [["Rb", "8c", 0.25, 0.25, 0.25], ["Li", "4a", 0, 0, 0], ["P", "4b", 0.5, 0.5, 0.5], ["Br", "24e", 0.256, 0, 0]], "relaxed_in": "r²SCAN+rVV10", "starting_structure": "a calculated one from the Alexandria database"}, "values": {"refractive_index_at_long_wavelengths": 2.17, "electronic_permittivity": 4.69, "refractive_index_at_589_nm": 2.34, "abbe_number": 7.2, "onset_of_direct_absorption_at_1_per_μm_eV": 3.11, "onset_above_band_gap_eV": 0.53, "onset_of_direct_absorption_at_10_per_μm_eV": 3.14, "direct_absorption_at_589_nm_per_μm": 0, "efficiency_of_an_ideal_solar_cell_0.5_μm_thick_by_direct_absorption_percent": 2.7}, "ground_state": {"method": "r²SCAN+rVV10", "program": "dft", "energy_above_hull_meV_per_atom": 46, "magnetic_order": "none"}, "notes_on_the_results": {"notes": ["Every transition is moved up by 0.48 eV, which makes the least direct gap 3.11 eV, as in HSE06. The band gap in HSE06 is 2.58 eV, and without phonons nothing is absorbed between the two.", "The transition across r²SCAN+rVV10's least direct gap, at L, is allowed: its Kane energy 2|p|²/m is 1.66 eV, as a mean over polarisations.", "Up to 10 eV, the mean ε₂, smoothed by 0.1 eV, has peaks of 7.2 at 3.7 eV, 6.4 at 5.0 eV and 6.4 at 8.7 eV.", "Sunlight (AM1.5G) offers 5.2 mA/cm² above the band gap of 2.58 eV, of which a film 500 nm thick on a mirror, with no reflection at its front, absorbs 1.3 by direct transitions. With only the radiative loss of a perfect absorber with that gap, a film's efficiency would be 2.7%. With so indirect a gap a real film also absorbs with a phonon's help, as silicon does, and could be far more efficient."]}, "run_times": {"this_property": ["HSE06 single point with band energies, 2 runs (10 atoms, 3×3×3 k-mesh): 8 s (bands at 3 k-points) and 8 s (bands at 1 k-point) on 16 vCPUs.", "r²SCAN+rVV10 single point with independent-particle optics (10 atoms, 4×4×4 k-mesh, 86 bands, k·p interpolation between the k-points): 28 s on 4 vCPUs (Intel Xeon).", "r²SCAN+rVV10 single point with independent-particle optics (10 atoms, 4×4×4 k-mesh, 1 k-point for the optics, 23 empty bands): 18 s on 4 vCPUs (Intel Xeon).", "Together these used 7.3 vCPU-minutes."]}}